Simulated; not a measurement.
{"formula": "BiMnTeO6", "space_group": "P2_1/c", "property": "altermagnetism and spin splitting", "method": {"name": "r²SCAN+U (U = 1.7 eV on Mn)", "program": "dft", "known_error": "Its classing of a given order agreed with a second analysis for all 137 antiferromagnets in our tests, so it is as sure as the calculated order and structure."}, "notes": ["In the calculated order, spins are opposed in all of the Mn–Mn pairs at 5.11 Å and in none at 5.18 Å. The real crystal's pattern can be another.", "The values leave out spin–orbit coupling.", "The remaining notes are on the crystal's structure and ground state.", "In our tests on oxides, the gap in r²SCAN with a U missed measured ones by 0.5 eV on average, and was about as often too wide as too narrow.", "r²SCAN+U can choose the wrong magnetic order, or give one to a crystal that really has none."], "values": {"is_altermagnet": false, "largest_spin_moment_within_a_sphere_μB": 3.32, "best_other_order_less_best_altermagnet_meV_per_magnetic_atom": -0.9}, "structure": {"cell": {"a": 5.182, "b": 9.108, "c": 9.972, "beta": 90.09}, "sites": [["Bi", "4e", 0.2408, 0.2392, 0.5003], ["Mn", "4e", 0.2759, 0.585, 0.7454], ["Te", "4e", 0.2358, 0.5838, 0.2659], ["O", "4e", 0.0419, 0.0492, 0.6534], ["O", "4e", 0.0652, 0.0814, 0.1242], ["O", "4e", 0.1295, 0.748, 0.1551], ["O", "4e", 0.3977, 0.7326, 0.3728], ["O", "4e", 0.404, 0.0775, 0.8624], ["O", "4e", 0.4622, 0.0579, 0.3453]], "relaxed_in": "r²SCAN+U (U = 1.7 eV on Mn)", "starting_structure": "a calculated one from the Open Quantum Materials Database"}, "ground_state": {"method": "r²SCAN+U", "program": "dft", "energy_above_hull_meV_per_atom": 0, "magnetic_order": "antiferromagnetic"}, "notes_on_the_results": {"notes": ["It isn't an altermagnet, since an inversion takes one spin's atoms to the other's, which makes the two spins' bands the same at every k-point. Of the orders that were searched, the best altermagnet lies 0.9 meV per Mn higher. That compares the best order of each sort on the structure and k-points of the search's rougher runs, and so leaves out what each gains by relaxing."]}}